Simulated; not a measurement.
{"formula": "NaBa4Sb3O12", "space_group": "Im-3m", "property": "point defect", "of": {"defect": "W on Sb's site"}, "method": {"name": "HSE06 supercell at one k-point, with the atoms held where r²SCAN left them after a search in PBEsol, and corrected for its size", "program": "VASP 6.6.1, with our DFT code for the band gap and the permittivities, and pydefect 0.10.1 for the correction"}, "notes": ["Charges from +1 to −1 were calculated, in a supercell of 80 atoms whose images lie 11.7 Å apart. There, at one mean-value k-point, away from Γ, VASP relaxed ten defect structures with PBEsol, and then, with r²SCAN, the best at each charge that the defect held. A relaxation stops, often at its first step in the second functional, once it is predicted to gain under 4 meV more in the first or 8 meV in the second, and that gain is counted. One that runs out of steps may have up to 50 meV left. The size correction (after Kumagai and Oba) uses a static permittivity of 23.", "Only the nearest neighbours are listed, so longer bonds may be left out.", "Spin–orbit coupling is left out, though it is strong in the 5d shell of W, so any level or spin that involves that shell is less sure.", "The remaining notes are on the crystal's structure and ground state.", "The gap in r²SCAN is typically 20 to 30% too narrow, by our tests."], "caution": "Some of these results are doubtful; see the notes after them.", "values": {"host_band_gap_eV": 3.58, "stable_charges": [1, 0], "further_charges_may_be_stable": true, "transition_levels": [{"charges": "+1/0", "above_valence_band_eV": 3.21, "below_conduction_band_eV": 0.37}]}, "structure": {"cell": {"a": 8.3}, "sites": [["Na", "2a", 0, 0, 0], ["Ba", "8c", 0.25, 0.25, 0.25], ["Sb", "6b", 0, 0.5, 0.5], ["O", "12d", 0.25, 0, 0.5], ["O", "12e", 0.2724, 0, 0]], "relaxed_in": "r²SCAN", "starting_structure": "a measured one from the Crystallography Open Database"}, "ground_state": {"method": "r²SCAN", "program": "our DFT code", "energy_above_hull_meV_per_atom": 0, "magnetic_order": "none"}, "notes_on_the_results": {"notes": ["VASP then ran HSE06 on two of the defect's structures and on the perfect cell, with the atoms held. Those are the states that were stable in r²SCAN or might become so, with any other spin that lay lowest in PBEsol but that neither of the two could hold, and the hybrid hasn't tested any other charge. The valence-band top is the perfect cell's highest level, moved by r²SCAN's step from its k-point to the true top, and the gap of 3.6 eV is HSE06's by our DFT code. These values leave out spin–orbit coupling, which hardly changes the ground state's gap.", "As the Fermi level rises through the gap, the defect's charge goes from +1 to 0. (+1/0) lies 3.21 eV above the valence-band top and 0.37 eV below the conduction-band bottom. No negative state was found to be stable in the gap (but no starting structure put a second electron into the first one's distortion).", "Counting from the valence-band top, the study from r²SCAN's energies, in the same gap, has (+1/0) at 3.00 eV. That study's energy at a charge of 0 isn't plain r²SCAN's, whose self-interaction tends to spread a carrier. The trapped electron's energy is taken from its orbital, as calculated in the same structure without that carrier.", "At a charge of +1, it has 6 O at 1.86 to 2.00 Å, where Sb had 6 O at 1.89 to 2.08 Å. At a charge of 0, with one unpaired electron and 81% of the atoms' spin on one W, it has 6 O at 1.85 to 2.08 Å, where Sb had 6 O at 1.89 to 2.08 Å.", "With self-interaction taken out, the study in r²SCAN traps an electron 0.58 eV from the conduction-band bottom, at a charge of 0. Methods can differ by half an eV or more on such a carrier, even on one structure.", "Where W has a partly filled d or f shell, its levels are less sure, since its structures and spins come from semilocal functionals, and a hybrid too can misplace such a shell. At a charge of −1 the extra electrons spread widely from each of the search's usual starting structures that settled in PBEsol, whose conduction band lies too low. So four distorted starting structures were relaxed again at a k-point where that band lies 0.58 eV higher. None gave a settled structure with those electrons localised in the gap. A DX centre isn't ruled out.", "HSE06 often makes so wide a gap too narrow, by a few tenths of an eV or, in the widest, by over 2 eV, so levels may lie further from one edge or both than is given, and one just inside the true gap may be missed."], "on_the_method": {"known_error": "Twenty donors' levels were 0.13 eV from measured ones on average, but the eight deeper than 0.1 eV were 0.3 off and the worst 1.2."}}, "run_times": {"this_property": ["Our DFT code, r²SCAN single point (20 atoms, 32 k-points): 13 s on 4 vCPUs (Intel Xeon).", "Our DFT code, HSE06 single point (20 atoms, 32 k-points): 36 s on 16 vCPUs (Intel Xeon).", "Our DFT code, r²SCAN single point with band energies (20 atoms, 4×4×4 k-mesh, bands at 4 k-points): 13 s on 4 vCPUs (Intel Xeon).", "Our DFT code, r²SCAN DFPT Γ-point phonons, permittivity and Born charges with their ground state (20 atoms, 4×4×4 k-mesh, further k-points of its own for the field's response): 60 s on 16 vCPUs (Intel Xeon).", "pydefect, finite-size charge corrections, 14 runs: 2 to 3 s each on 4 vCPUs, summing to 29 s.", "Its runs, timed or not, include those on the perfect crystal, and the semilocal search for the defect's structures."]}}